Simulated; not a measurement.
{"material": "amorphous Si₅₉Al₂₈La₁₃ oxynitride with 26% N", "family": "silicate glasses and oxynitrides", "design": {"base": "Si", "second": "Al", "second_percent": 28, "third": "La", "third_percent": 13, "fourth": null, "fourth_percent": 0, "nitrogen": 26}, "nominal_atomic_percent": {"Al": 10.82, "La": 5.02, "N": 15.96, "O": 45.41, "Si": 22.79}, "method": "One cell of this glass, which learned potentials quenched from the melt and DFT then relaxed. One cell's values scatter about the glass's. Springs kept the hot anions from pairing. So fast a quench leaves more disorder than a real glass has, and the composition may really crystallise or unmix. VASP then calculated the cells in r²SCAN+rVV10 at one k-point, without spin. A cell counts as relaxed if no force is over 0.15 eV/Å. A learned potential proposes how the ions follow a strain or a field, and directions in which it slides are pinned. That can leave one cell's modulus a fifth too high. The moduli are Voigt's averages, an upper bound. Neighbours are counted within 1.32 times the cation's usual distance to its three nearest anions, and their means are over the cations. The mean bond length averages each kind of bond's median. The formation energy is from the elements' crystals and molecules, whose runs had their own cutoff and k-meshes, with no correction. The electrons' responses are plain r²SCAN's. The spectrum is of independent electrons on a finer mesh, with the empty bands raised by HSE06's shift. Tauc's line is fitted where α is 30,000 to 200,000 per cm, and no gap is given where it ends well below the cells' lowest transitions. The index is at 633 nm, from ε∞ in a finite field, with that spectrum's dispersion.", "check_against_measurements": {"summary": "Against measurements on dense films and bulk glasses of oxides and oxynitrides, this method's mean error, and its root-mean-square error in a change, were: density 1% low and 5% (45 cases); Young's modulus 18% low and 21% (29 cases); index 1% high and 3% (34 cases); dielectric constant κ 3% low and 37% (76 cases); Tauc gap 13% low and 23% (31 cases, and 1 with no value). Over amorphous materials of all sorts, they were 1% high and 2% for 50 bond lengths, and 1% high and 13% for 53 coordination numbers. No formation energy or thermal conductivity was compared.", "properties": {"density": {"bar": "met", "least_change_taken_as_resolved": "12%"}, "Young's modulus": {"bar": "missed, with an error in a change of 21% (23% among films), against a bar of 11% and 64% for predicting no change", "least_change_taken_as_resolved": "26%"}, "refractive index": {"bar": "missed, with an error in a change of 4.1% among films, against a bar of 3.5% and 19% for predicting no change", "least_change_taken_as_resolved": "7%"}, "dielectric constant κ": {"bar": "missed, with an error in a change of 37% (45% among films), against a bar of 15% and 90% for predicting no change", "least_change_taken_as_resolved": "57%"}, "Tauc gap": {"bar": "missed, with an error in a change of 23%, against a bar of 9% and 39% for predicting no change", "least_change_taken_as_resolved": "26%"}, "mean bond length": {"bar": "missed, with an error in a change of 2.7% among films, against a bar of 2% and 22% for predicting no change", "least_change_taken_as_resolved": "4%"}, "mean coordination number": {"bar": "missed, with an error in a change of 13% (15% among films), against a bar of 10% and 69% for predicting no change", "least_change_taken_as_resolved": "17%"}}}, "atoms_in_the_cell": {"Al": 11, "La": 5, "N": 16, "O": 46, "Si": 23}, "density_g_per_cm3": 3.454, "youngs_modulus_gpa": 118.916, "mean_coordination": 4.513, "mean_bond_length_angstrom": 1.911, "formation_energy_ev_per_atom": -2.594, "static_dielectric_constant": 10.844, "refractive_index": 1.781, "tauc_gap_ev": 5.066, "bulk_modulus_gpa": 89.248, "shear_modulus_gpa": 46.527, "electronic_dielectric_constant": 3.113, "hse06_gap_between_levels_at_gamma_ev": 4.698, "failures": [], "structure_from_the_learned_potential": {"cubic_cell_side_angstrom": 10.775, "positions_angstrom": {"Al": [[3.3, 5.275, 1.922], [1.621, 4.154, 10.065], [5.138, 0.475, 9.592], [1.089, 0.214, 2.6], [4.608, 2.978, 3.815], [6.597, 10.072, 4.199], [2.654, 7.289, 6.87], [4.491, 7.657, 1.247], [10.332, 6.509, 2.814], [5.992, 7.387, 6.23], [10.546, 8.114, 5.342]], "La": [[10.374, 2.194, 5.15], [10.388, 9.684, 8.331], [0.04, 5.376, 7.353], [6.692, 6.655, 3.034], [8.718, 4.474, 0.086]], "N": [[5.925, 8.589, 4.902], [9.981, 0.226, 2.748], [4.926, 5.773, 1.277], [6.488, 7.512, 7.987], [9.887, 6.319, 1.082], [6.339, 1.598, 8.711], [0.627, 1.31, 8.58], [2.618, 7.798, 8.618], [5.889, 2.361, 2.465], [3.292, 4.347, 3.509], [0.234, 3.156, 0.011], [9.083, 7.597, 9.315], [7.414, 0.166, 1.362], [2.614, 7.186, 0.768], [3.748, 1.617, 8.979], [3.751, 5.423, 9.516]], "O": [[1.169, 5.801, 9.644], [9.387, 7.033, 6.118], [4.661, 3.796, 7.609], [6.981, 6.059, 5.507], [0.353, 8.581, 10.679], [2.707, 9.672, 10.567], [2.244, 10.284, 8.051], [2.352, 4.056, 0.933], [9.354, 4.478, 5.801], [1.119, 3.868, 5.392], [1.637, 9.419, 2.157], [4.093, 7.815, 3.089], [7.476, 4.555, 2.132], [2.63, 5.556, 6.96], [8.026, 9.253, 3.557], [5.544, 3.694, 10.1], [4.695, 9.696, 8.678], [1.019, 5.858, 3.542], [10.418, 8.199, 3.555], [1.706, 1.42, 1.534], [3.768, 1.549, 4.234], [8.762, 8.756, 0.933], [1.066, 7.72, 6.364], [4.058, 7.459, 5.865], [5.396, 10.5, 3.01], [8.002, 2.383, 6.683], [8.641, 2.402, 1.608], [5.807, 3.203, 5.118], [6.82, 9.46, 9.968], [8.986, 2.497, 9.161], [6.912, 0.657, 5.191], [2.052, 3.635, 8.435], [4.964, 0.465, 0.521], [8.129, 2.7, 4.099], [4.809, 7.791, 10.241], [1.348, 0.632, 4.291], [3.309, 9.812, 5.008], [8.518, 5.261, 8.33], [9.995, 9.807, 5.324], [6.783, 5.967, 10.086], [6.204, 8.359, 1.494], [0.678, 3.383, 2.928], [2.419, 1.355, 6.467], [8.893, 6.063, 3.776], [9.871, 0.674, 0.044], [8.65, 0.178, 8.039]], "Si": [[9.714, 7.674, 0.111], [4.276, 8.559, 4.542], [10.419, 1.866, 9.789], [5.259, 5.286, 10.449], [7.776, 6.616, 8.81], [1.772, 8.707, 0.756], [2.589, 6.654, 9.872], [7.93, 1.612, 8.159], [8.987, 0.779, 1.442], [9.55, 9.661, 3.709], [5.075, 2.737, 8.799], [7.431, 3.024, 2.603], [3.331, 4.601, 8.032], [1.651, 4.406, 3.956], [3.069, 9.329, 9.029], [7.053, 2.234, 5.33], [2.287, 1.216, 8.119], [5.811, 0.761, 1.852], [1.202, 2.912, 1.444], [7.274, 9.355, 0.783], [8.588, 5.806, 5.354], [5.781, 8.48, 9.181], [2.805, 0.62, 5.046]]}}, "structure_relaxed_by_dft": {"cubic_cell_side_angstrom": 10.768, "positions_angstrom": {"Al": [[3.313, 5.274, 1.935], [1.628, 4.147, 10.057], [5.151, 0.457, 9.585], [1.087, 0.217, 2.601], [4.598, 2.975, 3.814], [6.599, 10.06, 4.193], [2.647, 7.289, 6.855], [4.496, 7.648, 1.242], [10.328, 6.503, 2.823], [5.977, 7.366, 6.22], [10.531, 8.124, 5.346]], "La": [[10.356, 2.208, 5.131], [10.394, 9.675, 8.354], [0.038, 5.414, 7.381], [6.718, 6.669, 3.015], [8.701, 4.472, 0.07]], "N": [[5.923, 8.581, 4.902], [9.972, 0.231, 2.742], [4.937, 5.772, 1.281], [6.495, 7.514, 7.973], [9.844, 6.317, 1.097], [6.34, 1.583, 8.7], [0.628, 1.307, 8.575], [2.622, 7.787, 8.61], [5.879, 2.366, 2.463], [3.296, 4.342, 3.513], [0.233, 3.153, 0.011], [9.098, 7.581, 9.3], [7.404, 0.175, 1.355], [2.616, 7.175, 0.773], [3.756, 1.6, 8.972], [3.751, 5.411, 9.512]], "O": [[1.168, 5.796, 9.642], [9.373, 7.032, 6.116], [4.659, 3.786, 7.608], [6.972, 6.045, 5.5], [0.358, 8.564, 10.686], [2.698, 9.665, 10.557], [2.229, 10.275, 8.046], [2.346, 4.068, 0.94], [9.355, 4.47, 5.829], [1.118, 3.855, 5.397], [1.644, 9.417, 2.164], [4.097, 7.808, 3.076], [7.468, 4.561, 2.123], [2.625, 5.558, 6.959], [8.018, 9.237, 3.539], [5.575, 3.693, 10.086], [4.682, 9.686, 8.655], [1.024, 5.859, 3.554], [10.404, 8.194, 3.555], [1.702, 1.425, 1.535], [3.753, 1.547, 4.218], [8.759, 8.77, 0.903], [1.05, 7.724, 6.376], [4.056, 7.445, 5.851], [5.396, 10.491, 3.012], [7.996, 2.383, 6.681], [8.634, 2.406, 1.604], [5.792, 3.197, 5.123], [6.796, 9.481, 9.95], [8.979, 2.497, 9.155], [6.928, 0.655, 5.178], [2.043, 3.625, 8.428], [4.955, 0.459, 0.52], [8.115, 2.718, 4.093], [4.804, 7.792, 10.232], [1.337, 0.626, 4.296], [3.304, 9.801, 5.011], [8.507, 5.249, 8.333], [9.975, 9.815, 5.32], [6.782, 5.979, 10.083], [6.202, 8.361, 1.48], [0.672, 3.386, 2.935], [2.432, 1.353, 6.469], [8.901, 6.034, 3.785], [9.865, 0.663, 0.04], [8.66, 0.178, 8.027]], "Si": [[9.708, 7.664, 0.109], [4.278, 8.553, 4.531], [10.41, 1.863, 9.784], [5.263, 5.279, 10.447], [7.775, 6.619, 8.803], [1.78, 8.695, 0.767], [2.593, 6.65, 9.868], [7.929, 1.607, 8.153], [8.979, 0.779, 1.436], [9.536, 9.661, 3.703], [5.079, 2.723, 8.797], [7.42, 3.028, 2.594], [3.326, 4.59, 8.022], [1.66, 4.405, 3.968], [3.059, 9.321, 9.02], [7.046, 2.236, 5.329], [2.292, 1.22, 8.119], [5.796, 0.766, 1.852], [1.199, 2.92, 1.447], [7.266, 9.363, 0.77], [8.581, 5.789, 5.362], [5.772, 8.476, 9.165], [2.799, 0.619, 5.045]]}}, "run_times": ["melt and quench on the learned potential PET-MAD-S 1.6 (with VASP's single points, to correct its pressure), 6 runs (98 to 101 atoms): 2,557 to 7,347 s each on 4 vCPUs (AMD EPYC, Intel Xeon).", "r²SCAN+rVV10 relaxation in VASP, 6 runs (98 to 101 atoms): 185 to 1,654 s each on 16 vCPUs (AMD EPYC, Intel Xeon).", "r²SCAN response to a field in VASP, 4 runs (101 atoms): 1,493 to 2,316 s each on 16 vCPUs (AMD EPYC, Intel Xeon).", "r²SCAN+rVV10 force constants in VASP, 4 runs (101 atoms): 493 to 870 s each on 16 vCPUs (AMD EPYC, Intel Xeon).", "r²SCAN+rVV10 elastic constants in VASP, 6 runs (98 to 101 atoms): 911 to 1,244 s each on 16 vCPUs (AMD EPYC, Intel Xeon).", "HSE06 levels in VASP, 4 runs (101 atoms): 157 to 272 s each on 16 vCPUs (AMD EPYC).", "r²SCAN optical spectrum in VASP, 4 runs (101 atoms): 658 to 923 s each on 16 vCPUs (AMD EPYC, Intel Xeon)."]}